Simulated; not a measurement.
{"fragment": "iPr-amd", "formula": "C8H17N2", "abbreviations": {"iPr-amd": "N,N'-diisopropylacetamidinate, C8H17N2"}, "face": "θ-CuAl₂(101)", "about": "Part of a network of reactions for the thermal atomic layer deposition of CuAl2 on itself. The slab was cut from the crystal at rev-vdW-DF2's lattice (a = 6.044, c = 4.870 Å), and is 6.3 Å thick, with its lowest 42% of atoms held and Al and Cu outermost. In rev-vdW-DF2 its surface energy is 20% above that of the lowest face that was tried, (001), at chemical potentials midway between those of the film's equilibria with its two neighbouring solids. In rev-vdW-DF2's tests of this slab with Cl, CO and an adatom, a finer k-mesh than the energies' moved an energy of adsorption by up to 0.03 eV (2.5%), a wider cell (where the site was the same) by 0.01 eV (1.1%), and more held layers by 0.11 eV (10.4%), where the percentages are of those energies' mean size. By rev-vdW-DF2's static energies this ending would take up more Al even at the film's Al-poor limit, so a lone fragment here binds to a face that would probably be partly covered. The film is taken to be this form of the crystal, though it may grow in another, or be amorphous.", "method": "Plane-wave PAW DFT. rev-vdW-DF2 made the structures and vibrations, from starts that learned potentials proposed, and r²SCAN+rVV10, optB88-vdW and RPBE are single points on those structures. optB88-vdW is close kin to rev-vdW-DF2, so their agreement shows little, and RPBE has no dispersion, so it binds large fragments too weakly. A star marks what is adsorbed. Each fragment is alone in its cell on a clean face, where a film that grows is crowded and rough. Energies are electronic, with no zero-point energy unless they say so. The slab is Al64Cu32, with its lowest 40 atoms held, in a cell of 1.88 nm² by 25 Å, with a dipole correction. Its k-mesh is 2×2 shifted for structures and 2×2 shifted for energies, which are extrapolated from a Gaussian smearing of 0.2 eV. Each energy had a search for lower electronic states. rev-vdW-DF2's also tested for a magnet, and the other methods have spin only where it found one. Free molecules and solids were relaxed in rev-vdW-DF2 too, in cells and meshes of their own, and each method has one cutoff for them and the slab. Atoms count as bonded within 1.22 times the sum of their covalent radii plus 0.1 Å, and hollows of different stacking aren't told apart. Wavenumbers are with the slab held still, so by the reduced mass the stretch of a bond to one of its atoms is too low, by up to about half where that atom is much the lighter.", "search": "The learned potential PET-MAD relaxed 112 starts, which were made by docking it at random sites. It then tried 96 changes to the lowest. Another learned potential relaxed 144 more starts. DFT relaxed 4 of the proposed structures.", "known_errors": ["Against 9 binding energies of H, O and small molecules on Ru, Rh and Ir, derived from measurements, the mean absolute error was 0.33 eV (29% of the mean size) in rev-vdW-DF2, 0.49 (43%) in r²SCAN+rVV10, 0.33 (29%) in optB88-vdW and 0.29 (25%) in RPBE. In rev-vdW-DF2, all of them were too strong. RPBE's error is mostly that of NH₃ and two alkanes, which it binds too weakly or not at all. In rev-vdW-DF2, 7 differences between them of over 0.2 eV (0.61 on average) were 25% off, and 100% had the right sign. So rev-vdW-DF2 missed our pass mark (0.2 eV and 25%, with differences under 50% off and 85% right in sign). Trends between faces are barely tested. No measured case had a halogen, a precursor or a large ligand, or was on Mo or a compound.", "A random 75 early fragments were searched again, about three times as hard and from another seed. In rev-vdW-DF2 that found a state over 0.1 eV lower (3% of a mean formation energy) in 6 of them, by at most 0.8 eV. The larger ones among them had had about 50 to 65 starts on PET-MAD, where later ones have 112."], "formation_energy_eV": {"reaction": "8 CH4(g) + 2 NH3(g) → iPr-amd* + 10.5 H2(g)", "rev-vdW-DF2": 5.11, "r²SCAN+rVV10": 5.88, "optB88-vdW": 4.89, "RPBE": 8.27, "range": "3.38 eV, 56% of their mean size (0.99 eV without RPBE)", "signs": "agree"}, "in_rev-vdW-DF2": {"bonded": "C to 1 Al; N to 1 Al and 1 Cu; N to 1 Al", "bonds_to_the_slab_Å": {"C5–Al(s)": [2.44], "N6–Al(s)": [2.04], "N6–Cu(s)": [2.24], "N17–Al(s)": [1.98]}, "own_bonds_Å": {"C1–C5": 1.5, "C5–N6": 1.37, "N6–C7": 1.48, "C7–C9": 1.53, "C7–C13": 1.53, "C5–N17": 1.32, "N17–C18": 1.47, "C18–C20": 1.53, "C18–C24": 1.53}, "bader_charge_e": -0.95, "bader_charges_e": {"C1": 0.02, "C5": 0.96, "N6": -1.3, "C7": 0.33, "C9": 0.01, "C13": 0.01, "N17": -1.37, "C18": 0.35, "C20": 0.02, "C24": 0.01}, "work_function_eV": {"clean": 4.58, "with_it": 3.85}, "d_band_centre_of_the_bonded_atoms_when_clean_eV": -3.3, "largest_move_of_a_slab_atom_Å": 0.39, "poses_and_their_eV_above_it_on_the_structures_mesh": [["C to 1 Al; N to 1 Al and 1 Cu; N to 1 Al", 0.0], ["N to 1 Al (×2)", 0.16], ["N to 1 Al; N to 1 Al and 1 Cu", 0.17], ["N to 1 Al (×2)", 0.19]], "structure_Å": "C1 0.00 0.00 3.79; H2 0.62 0.63 4.43; H3 0.46 -1.00 3.72; H4 -0.98 -0.12 4.25; C5 -0.11 0.56 2.41; N6 -1.12 0.24 1.53; C7 -2.49 -0.03 2.02; H8 -3.09 -0.07 1.09; C9 -3.05 1.13 2.84; H10 -2.94 2.08 2.31; H11 -2.56 1.23 3.82; H12 -4.13 0.97 3.03; C13 -2.70 -1.39 2.71; H14 -2.12 -2.18 2.21; H15 -3.76 -1.66 2.65; H16 -2.43 -1.37 3.77; N17 0.74 1.40 1.84; C18 1.92 2.01 2.46; H19 2.44 2.47 1.60; C20 1.52 3.16 3.39; H21 0.99 2.80 4.29; H22 0.85 3.86 2.86; H23 2.41 3.71 3.71; C24 2.92 1.04 3.09; H25 3.89 1.56 3.20; H26 2.63 0.69 4.09; H27 3.09 0.17 2.45; Al(s) -0.36 1.60 0.22; Cu(s) -0.64 -1.07 -0.22"}, "run_times": ["a search for a fragment's poses with the learned potential PET-MAD (123 atoms): 1,409 s on 16 vCPUs (Intel Xeon).", "relaxations with a learned potential, and not DFT (123 atoms): 34 s on one shared H100.", "rev-vdW-DF2 relaxation of a slab, 5 runs (96 to 123 atoms): 142 to 1,257 s each on 16 vCPUs (Intel Xeon).", "rev-vdW-DF2 single point on a slab, with a search for lower electronic states, 3 runs (96 to 123 atoms): 40 to 200 s each on 16 vCPUs (AMD EPYC, Intel Xeon).", "r²SCAN+rVV10 single point on a slab, with a search for lower electronic states, 2 runs (96 to 123 atoms): 136 to 190 s each on 16 vCPUs (Intel Xeon).", "optB88-vdW single point on a slab, with a search for lower electronic states, 2 runs (96 to 123 atoms): 31 to 83 s each on 16 vCPUs (AMD EPYC, Intel Xeon).", "RPBE single point on a slab, with a search for lower electronic states, 2 runs (96 to 123 atoms): 27 to 31 s each on 16 vCPUs (AMD EPYC).", "rev-vdW-DF2 force constants of an adsorbate by finite differences in the DFT code, 5 runs (123 atoms): 600 to 1,574 s each on 16 vCPUs (AMD EPYC, Intel Xeon)."]}